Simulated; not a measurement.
{"formula": "VSe2", "space_group": "R-3m", "property": "electric field gradients and quadrupole couplings", "method": {"name": "r²SCAN+rVV10", "program": "dft", "known_error": "In our tests on 74 crystals, none a known magnet or with a U, 83 quadrupole couplings lay typically 10% from the measured ones, but small ones can be far off, and in four salts with nearly degenerate d orbitals Fe's Mössbauer splittings were mostly 1.6 to 3 times too large."}, "notes": ["The gradients are for atoms at rest. Vzz is the tensor's principal value of largest size. A coupling is the size of eQVzz/h, for the isotope's tabulated quadrupole moment Q (Stone, IAEA, INDC(NDS)-0833, 2021).", "The gradients are those of the magnetic state, whose order, uneven filling of the orbitals or slight distortion can give a site a gradient or an asymmetry that the structure's symmetry forbids. Where it makes a site's atoms differ, the largest is given. An NQR line leaves out the hyperfine field of that order, which would split it.", "The remaining notes are on the crystal's structure and ground state.", "Without a U, r²SCAN+rVV10 can turn an insulating sulfide or selenide with moments into a metal, as r²SCAN did GaV₄S₈ in our tests, though most such metals had no gap in HSE06 either.", "r²SCAN+rVV10 can give a metal moments that are too large, or that the real one lacks, and can choose the wrong order."], "caution": "Some of these results are doubtful; see the notes after them.", "structure": {"cell": {"a": 3.397, "c": 18.897}, "sites": [["V", "3a", 0, 0, 0], ["Se", "6c", 0, 0, 0.252]], "relaxed_in": "r²SCAN+rVV10", "starting_structure": "a calculated one from the Alexandria database"}, "values": {"sites": {"V": {"Vzz_1e21_V_per_m2": -3.89, "asymmetry": 0.0, "Vzz_axis": "along c", "isotope": "51V", "quadrupole_coupling_size_MHz": 4.89, "highest_NQR_line_MHz": 1.05}, "Se": {"Vzz_1e21_V_per_m2": -10.0, "asymmetry": 0.0}}}, "ground_state": {"method": "r²SCAN+rVV10", "program": "dft", "energy_above_hull_meV_per_atom": 17, "magnetic_order": "ferromagnetic", "kind_of_order_is_decided_in_this_method": false}, "notes_on_the_results": {"notes": ["By Löwdin's projections, V's d orbitals hold 3.77 electrons, and dxy + dx²−y² − (dxz + dyz)/2 − dz² is −0.11, with z along the axis of Vzz. These counts move charge from anions to cations, so they compare only between sites with like neighbours, and to about 0.03 electron. A positive imbalance makes Vzz more positive, but uneven p orbitals, which aren't counted, often outweigh it.", "At Se, a coarser mesh of k-points may change the gradient by up to a quarter, or by 0.04 × 10²¹ V/m² where it is small.", "The remaining notes are on the crystal's structure and ground state.", "Another structure of this formula, one built by analogy with a form of TaSe₂, in space group R3m, lies 11 meV per atom below the crystal.", "Another structure of this formula, one from the Materials Project in space group P-3m1, lies 6 meV per atom below the crystal.", "The magnetic order is undecided, since the lowest states are too close to rank with confidence."]}, "run_times": {"this_property": ["r²SCAN+rVV10 single point with electric field gradients, 2 runs (3 atoms, spin-polarised): 17 s (6,912 k-points) and 63 s (17,150 k-points) on 16 vCPUs.", "r²SCAN+rVV10 single point (3 atoms, 4,800 k-points, spin-polarised): 55 s on 16 vCPUs (Intel Xeon).", "Together these used 36 vCPU-minutes."]}}